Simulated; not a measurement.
{"formula": "Sc2Pd12Ge7", "space_group": "P-6", "property": "electric field gradients and quadrupole couplings", "method": {"name": "r²SCAN", "program": "our DFT code", "known_error": "In our tests on 74 crystals, 83 quadrupole couplings of various elements lay typically 10% from the measured ones, and within 25% four times in five, though small ones can be far off."}, "notes": ["The gradients are for atoms at rest. Vzz is the tensor's principal value of largest size. A coupling is the size of eQVzz/h, for the isotope's tabulated quadrupole moment Q (Stone, IAEA, INDC(NDS)-0833, 2021). A site's number counts its element's sites in the structure's order."], "caution": "Some of these results are doubtful; see the notes after them.", "values": {"sites": {"Sc1": {"Vzz_1e21_V_per_m2": -1.33, "asymmetry": 0.0, "Vzz_axis": "along c", "isotope": "45Sc", "quadrupole_coupling_size_MHz": 7.08, "highest_NQR_line_MHz": 1.52}, "Sc2": {"Vzz_1e21_V_per_m2": -1.05, "asymmetry": 0.0, "Vzz_axis": "along c", "isotope": "45Sc", "quadrupole_coupling_size_MHz": 5.57, "highest_NQR_line_MHz": 1.19}, "Pd1": {"Vzz_1e21_V_per_m2": -1.71, "asymmetry": 0.44, "isotope": "105Pd", "quadrupole_coupling_size_MHz": 27.3, "highest_NQR_line_MHz": 7.92}, "Pd2": {"Vzz_1e21_V_per_m2": 2.7, "asymmetry": 0.27, "isotope": "105Pd", "quadrupole_coupling_size_MHz": 43.1, "highest_NQR_line_MHz": 12.7}, "Pd3": {"Vzz_1e21_V_per_m2": -1.92, "asymmetry": 0.32, "isotope": "105Pd", "quadrupole_coupling_size_MHz": 30.6, "highest_NQR_line_MHz": 9.01}, "Pd4": {"Vzz_1e21_V_per_m2": -2.84, "asymmetry": 0.79, "isotope": "105Pd", "quadrupole_coupling_size_MHz": 45.3, "highest_NQR_line_MHz": 12.4}, "Ge1": {"Vzz_1e21_V_per_m2": 8.25, "asymmetry": 0.0, "isotope": "73Ge", "quadrupole_coupling_size_MHz": 39.1, "highest_NQR_line_MHz": 6.52}, "Ge2": {"Vzz_1e21_V_per_m2": 5.83, "asymmetry": 0.84, "isotope": "73Ge", "quadrupole_coupling_size_MHz": 27.6, "highest_NQR_line_MHz": 4.33}, "Ge3": {"Vzz_1e21_V_per_m2": -3.32, "asymmetry": 0.82, "isotope": "73Ge", "quadrupole_coupling_size_MHz": 15.8, "highest_NQR_line_MHz": 2.48}}}, "structure": {"cell": {"a": 10.217, "c": 3.708}, "sites": [["Sc", "1a", 0, 0, 0], ["Sc", "1d", "1/3", "2/3", 0.5], ["Pd", "3j", 0.1117, 0.4033, 0], ["Pd", "3j", 0.3944, 0.2182, 0], ["Pd", "3k", 0.0491, 0.7782, 0.5], ["Pd", "3k", 0.5311, 0.1002, 0.5], ["Ge", "1e", "2/3", "1/3", 0], ["Ge", "3j", 0.0799, 0.6227, 0], ["Ge", "3k", 0.2523, 0.0417, 0.5]], "relaxed_in": "r²SCAN", "starting_structure": "a guess, made by putting other elements into a known structure and scaling its cell"}, "ground_state": {"method": "r²SCAN", "program": "our DFT code", "energy_above_hull_meV_per_atom": 23, "magnetic_order": "none"}, "notes_on_the_results": {"notes": ["The gradient at Pd1, Pd2, Pd3 and Pd4 is what is left of large parts that cancel. In our repeats of gradients over 0.3 × 10²¹ V/m² that passed our other checks, our DFT code's and VASP's sizes differed by over a quarter at 3 of 36 sites of Pd and 12 of 55 of Pt.", "At Pd1, Pd2, Pd3, Pd4, Ge1, Ge2 and Ge3, a coarser mesh of k-points may change the gradient by up to a quarter, or by 0.04 × 10²¹ V/m² where it is small.", "Where the asymmetry is near 1, Vzz's sign and axis say little."]}, "run_times": {"this_property": ["Our DFT code, r²SCAN single point with electric field gradients, 2 runs (21 atoms): 31 s (325 k-points) and 75 s (833 k-points) on 16 vCPUs (Intel Xeon)."]}}